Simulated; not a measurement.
{"formula": "Mn2PdCl8", "space_group": "C2/m", "property": "relaxed structure and formation energy", "method": {"name": "r²SCAN+U+rVV10 (U = 1.7 eV on Mn)", "program": "dft", "known_error": "On oxides and halides with a U in our tests, it missed measured formation enthalpies by 0.03 eV per atom and volumes by 2% on average. Its competing phases and elements may have used any of our builds. Put on one zero, their energies agreed within 0.13 meV per atom in nine of ten, but about one magnetic run in fifty ended in another state."}, "notes": ["The hull is built from a list of measured and predicted phases of these elements, in the same method. Most of those were relaxed by a learned potential and then loosely by DFT, which in a few left the potential's cell as it was.", "The energies of the metals with a U, and of O₂, F₂ and Cl₂, each have a shift that is fitted to measured formation enthalpies.", "A label such as Cl1 counts that element's sites, in the structure's order.", "The formation energy is relative to Mn's fitted energy, fcc Pd (ferromagnetic in r²SCAN+rVV10, unlike the real metal; the moments lower that metal by about 10 meV per Pd atom) and Cl₂'s fitted energy.", "Our list of phases has no other structure of this formula, so none was compared.", "In our tests on five chlorides and bromides, the gap in r²SCAN with a U was up to 1.5 eV too narrow.", "r²SCAN+U+rVV10 can choose the wrong magnetic order, or give one to a crystal that really has none."], "caution": "Some of these results are doubtful; see the notes after them.", "structure": {"cell": {"a": 10.362, "b": 6.765, "c": 8.269, "beta": 99.12}, "sites": [["Mn", "4i", 0.1254, 0, 0.3794], ["Pd", "2a", 0, 0, 0], ["Cl", "4i", 0.1037, 0, 0.6575], ["Cl", "4i", 0.3394, 0, 0.449], ["Cl", "8j", 0.1166, 0.2381, 0.162]], "relaxed_in": "r²SCAN+U+rVV10 (U = 1.7 eV on Mn)", "before_relaxation": {"source": "a calculated one from the Alexandria database", "space_group": "C2/m", "cell": {"a": 10.891, "b": 7.534, "c": 8.973, "beta": 105.66}, "sites": [["Mn", "4i", 0.1068, 0, 0.3828], ["Pd", "2a", 0, 0, 0], ["Cl", "4i", 0.1129, 0, 0.6454], ["Cl", "4i", 0.3141, 0, 0.4461], ["Cl", "8j", 0.0818, 0.2167, 0.1844]]}}, "values": {"formation_energy_eV_per_atom": -1.002, "energy_above_hull_meV_per_atom": 135, "band_gap_eV": 0.87, "gap_is_direct": false, "least_direct_gap_eV": 0.9, "density_g_per_cm3": 2.9, "volume_Å3_per_atom": 26.02, "magnetic_order": "antiferromagnetic", "kind_of_order_is_decided_in_this_method": true, "net_moment_μB_per_formula_unit": 0.0, "dimensions_of_bonding": 1, "is_polar": false, "nearest_neighbours_Å": {"Mn–Cl": 2.2, "Pd–Cl": 2.31}, "neighbours": {"Mn": "5 Cl (1 at 2.20, 2 at 2.35 and 2 at 2.40 Å)", "Pd": "6 Cl (4 at 2.31 and 2 at 3.18 Å) and 2 Mn at 3.20 Å [PdCl₄ square]", "Cl1": "2 Mn at 2.35 Å (97° apart) and 1 Pd at 3.18 Å", "Cl2": "1 Mn at 2.20 Å", "Cl3": "1 Pd at 2.31 Å and 1 Mn at 2.40 Å (Pd–Cl–Mn 85°)"}, "shortest_distances_of_other_pairs_Å": {"Mn–Mn": 3.52}, "lowest_mixture_of_other_formulas": [{"formula": "MnPdCl6", "space_group": "P-31c", "share_of_atoms": 0.727, "formation_energy_eV_per_atom": -0.95, "structure_is_from": "our own calculations"}, {"formula": "MnCl2", "space_group": "R-3m", "share_of_atoms": 0.273, "formation_energy_eV_per_atom": -1.635, "structure_is_from": "the Materials Project"}], "energy_above_that_mixture_meV_per_atom": 135}, "notes_on_the_results": {"notes": ["DFT reaches this structure both by itself and after a learned potential has taken the relaxation's first steps. No distortion of lower symmetry was looked for, except any that an order of spins or orbitals brings, so the crystal may be unstable against one.", "The crystal's relaxation moved far from the starting structure.", "Through its 5 Cl, Mn shares a face with 1 Pd, an edge with 1 Mn, and a corner with 1 Pd. Through its 6 Cl, Pd shares faces with 2 Mn, and corners with 2 Mn.", "The strongest bonds, judged by their lengths, form chains, and the shortest contact between those is Cl–Cl at 3.30 Å.", "Occupations of the d shells' natural orbitals, out of 1 for each spin, with U = 1.7 eV on Mn: Mn, majority 1.00 × 2, 0.99 × 2, 0.65 and minority 0.24, 0.11, 0.08, 0.07, 0.06.", "The electrons with a U may settle in several states, and this is the lowest that a search found in this cell.", "The band gap is indirect, from the zone-boundary point k = (0.5, 0.5, 0) to the zone-boundary point k = (1, 0, −0.5). The least direct gap lies at a point near k = (1, 0.12, −0.48). Here k is in the reciprocal axes of the conventional cell."]}, "run_times": {"relaxation_and_ground_state": ["The learned potential PET-OMat, first guess at the structure, which DFT may not use (11 atoms): 8 s on 4 vCPUs (Intel Xeon).", "r²SCAN+U+rVV10 single point, 12 runs (11 atoms, spin-polarised): from 16 s (18 k-points, light settings) to 24 s (48 k-points, light settings) on 4 vCPUs (Intel Xeon), summing to 3.6 min.", "r²SCAN+U+rVV10 single point, 19 runs (spin-polarised): from 7 s to 18 s (both of those: 22 atoms, 24 k-points, light settings) on 16 vCPUs, summing to 3.9 min.", "r²SCAN+U+rVV10 search for the lowest filling of the orbitals, 3 runs (11 atoms, spin-polarised, light settings): from 25 s (15 k-points) to 49 s (9 k-points) on 4 vCPUs (Intel Xeon), summing to 1.7 min.", "r²SCAN+U+rVV10 relaxation, 6 runs (11 atoms, spin-polarised): from 9 s (30 k-points, 8 steps) to 45 s (60 k-points, 13 steps) on 16 vCPUs, summing to 2.2 min.", "r²SCAN+U+rVV10 single point with band energies, 3 runs (11 atoms, 144 k-points, spin-polarised): from 21 s (bands at 151 k-points) to 31 s (bands at 85 k-points) on 16 vCPUs, summing to 75 s.", "Together these used 2.3 vCPU-hours."]}}